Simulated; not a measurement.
{"step": "SiCl2I* → SiCl2* + I*", "face": "NbSi₂(10-12)", "about": "Part of a network of reactions for the thermal atomic layer deposition of NbSi2 on itself. The slab was cut from the crystal at rev-vdW-DF2's lattice (a = 4.810, c = 6.607 Å), and is 7.6 Å thick, with its lowest 52% of atoms held and Si outermost. In rev-vdW-DF2 it had the lowest surface energy, by only 1 to 3%, of 24 endings of 6 low-index faces that aren't polar, each in its smallest cell, at chemical potentials midway between those of the film's equilibria with its two neighbouring solids. In rev-vdW-DF2's tests of this slab with Cl, CO and an adatom, a finer k-mesh than the energies' moved an energy of adsorption by up to 0.006 eV (0.5%), a wider cell (where the site was the same) by 0.01 eV (1.0%), and more held layers by 0.03 eV (2.5%), where the percentages are of those energies' mean size.", "method": "Plane-wave PAW DFT in our DFT code. rev-vdW-DF2 made the structures and vibrations, from starts that learned potentials proposed, and r²SCAN+rVV10, optB88-vdW and RPBE are single points on those structures. optB88-vdW is close kin to rev-vdW-DF2, so their agreement shows little, and RPBE has no dispersion, so it binds large fragments too weakly. A star marks what is adsorbed. Each fragment is alone in its cell on a clean face, where a film that grows is crowded and rough. Energies are electronic, with no zero-point energy unless they say so. The slab is Nb27Si60, with its lowest 45 atoms held, in a cell of 1.53 nm² by 25 Å, with a dipole correction. Its k-mesh is 2×2 shifted for structures and 3×3 shifted for energies, which are extrapolated from a Gaussian smearing of 0.2 eV. Each energy had a search for lower electronic states. rev-vdW-DF2's also tested for a magnet, and the other methods have spin only where it found one. Wavenumbers are with the slab held still, so by the reduced mass the stretch of a bond to one of its atoms is too low, by up to about half where that atom is much the lighter. Reactants and products are each at their lowest found, and apart, from runs that aren't among those timed here. Atoms count as bonded within 1.22 times the sum of their covalent radii plus 0.1 Å, and hollows of different stacking aren't told apart.", "search": "The learned potential PET-MAD began 18 scans and 40 guesses with the bonds half made, and refined the lowest, which it also tried at 24 other places. Another learned potential climbed from 32 copies of the lowest tops. DFT tried 3 of the lowest paths, and a lower one may exist. Moves between sites and conformers are taken to be faster than the step. One calculator jumped between all these structures, which is the likely cause of any warning on its trajectory's energy.", "known_errors": ["Against 15 barriers of small molecules on Ru, Rh, Ir and NiAl, derived from measurements (three are those of functionals that match molecular beams, one of them RPBE), the mean absolute error was 0.41 eV (46% of the mean size) in rev-vdW-DF2, 0.50 (55%) in r²SCAN+rVV10, 0.35 (39%) in optB88-vdW and 0.16 (18%) in RPBE. On average rev-vdW-DF2 put the 7 from the gas 0.56 eV (77%) too low, the 5 splittings on the surface 0.29 eV (31%) too low and the 3 recombinations 0.28 eV (22%) too high. In rev-vdW-DF2, 29 differences between them of over 0.2 eV (0.87 on average) were 58% off, and 86% had the right sign. So rev-vdW-DF2 missed our pass mark (0.2 eV and 25%, with differences under 50% off and 85% right in sign). RPBE met it. Trends between faces are barely tested. No measured case had a halogen, a precursor or a large ligand, or was on Mo or a silicide.", "A random 162 steps were searched again on PET-MAD alone, about three times as hard and from another seed. In rev-vdW-DF2 its top was over 0.1 eV lower (about 14% of a typical barrier) in 24, and that much higher in 11. Only 10 of the lower ones were converged saddles that lead to the products, and those were at most 0.5 eV lower.", "As a test of the program alone, VASP made r²SCAN+rVV10 single points on the same structures for 1099 steps of smaller fragments without spin. Its barriers differed from our DFT code's by a mean 0.004 eV (0.6% of their mean size), and by at most 0.03."], "outcome": "The top is a saddle that was converged on DFT's forces, with a negative curvature along its mode. DFT relaxations from its two sides gave the structures before and after it. Those could stop at 0.05 eV/Å, so either may be a shelf and no true minimum.", "top_above_the_reactants_eV": {"rev-vdW-DF2": 0.08, "r²SCAN+rVV10": 0.07, "optB88-vdW": 0.08, "RPBE": 0.09, "range": "0.02 eV, of values near zero (0.01 eV without RPBE)"}, "reaction_energy_eV": {"rev-vdW-DF2": -0.42, "r²SCAN+rVV10": -0.54, "optB88-vdW": -0.4, "RPBE": -0.48, "range": "0.14 eV, 30% of their mean size (0.14 eV without RPBE)", "signs": "agree"}, "rates": {"about": "By transition-state theory, at kT/h over the highest in free energy of the top and the two sides, with no tunnelling, diffusion or count of equivalent paths. Where two fragments meet, a constant is per site, and is to be multiplied by both coverages. The adsorbate's atoms vibrate harmonically on a rigid slab, with imaginary modes and those under 50 cm⁻¹ raised to that, which understates the entropy of what is loosely bound.", "°C": [200, 300, 400], "forward": {"rev-vdW-DF2_zero_point_change_to_the_top_eV": -0.01, "rev-vdW-DF2_prefactor_over_the_top_at_300_°C_per_s": "3.6e+12", "log10_rate_constant_per_s": {"rev-vdW-DF2": [11.8, 11.9, 12.0], "r²SCAN+rVV10": [11.9, 12.0, 12.1], "optB88-vdW": [11.8, 11.9, 12.0], "RPBE": [11.6, 11.8, 11.9], "range": [0.3, 0.2, 0.2], "range_without_RPBE": [0.1, 0.1, 0.1]}}, "backward": {"rev-vdW-DF2_zero_point_change_to_the_top_eV": -0.01, "rev-vdW-DF2_prefactor_over_the_top_at_300_°C_per_s": "2.5e+12", "log10_rate_constant_per_s": {"rev-vdW-DF2": [7.2, 8.1, 8.8], "r²SCAN+rVV10": [6.0, 7.1, 7.9], "optB88-vdW": [7.3, 8.2, 8.9], "RPBE": [6.3, 7.4, 8.2], "range": [1.3, 1.1, 1.0], "range_without_RPBE": [1.3, 1.1, 1.0]}}}, "in_rev-vdW-DF2": {"apart": {"SiCl2I*": "Si to 1 Nb; I to 1 Nb and 1 Si", "SiCl2*": "Si to 1 Nb and 1 Si", "I*": "I to 1 Nb and 1 Si"}, "along_the_path": {"before": {"eV_against_the_top_on_the_structures_mesh": -0.07, "parting_Si2–I4_Å": 2.73, "bonded": "Si to 1 Nb; I to 1 Nb and 1 Si"}, "top": {"eV_against_the_top_on_the_structures_mesh": 0.0, "parting_Si2–I4_Å": 3.32, "bonded": "Si to 1 Nb; I to 1 Nb and 1 Si"}, "after": {"eV_against_the_top_on_the_structures_mesh": -0.08, "parting_Si2–I4_Å": 4.18, "bonded": "Si to 1 Nb and 1 Si; I to 1 Nb and 1 Si"}}, "at_the_top": {"bonds_to_the_slab_Å": {"Si2–Nb(s)": [2.5], "I4–Si(s)": [2.78], "I4–Nb(s)": [3.05]}, "own_bonds_Å": {"Cl1–Si2": 2.09, "Si2–Cl3": 2.09}, "bader_charge_e": -0.53, "bader_charges_e": {"Cl1": -0.73, "Si2": 1.3, "Cl3": -0.73, "I4": -0.37}, "work_function_eV": {"clean": 4.98, "with_it": 5.09}, "d_band_centre_of_the_bonded_atoms_when_clean_eV": 0.62, "largest_move_of_a_slab_atom_Å": 0.17, "wavenumbers_cm-1": "47i 32 38 43 55 89 119 129 155 233 487 504", "structure_Å": "Cl1 0.00 0.00 3.07; Si2 -1.33 -0.93 1.75; Cl3 -2.20 -2.36 3.00; I4 -3.59 1.49 1.79; Nb(s) -1.36 -0.84 -0.75; Nb(s) -2.77 2.08 -1.10; Si(s) -5.21 0.97 -0.41"}}, "run_times": ["a search for a fragment's poses with the learned potential PET-MAD (91 atoms): 565 s on 16 vCPUs (AMD EPYC).", "a search for a step's saddles with the learned potential PET-MAD (91 atoms): 952 s on 16 vCPUs (AMD EPYC).", "rev-vdW-DF2 search for a saddle and its ends in our DFT code, with the learned potential PET-MAD choosing the steps, 2 runs (91 atoms): 223 to 367 s each on 16 vCPUs (AMD EPYC).", "rev-vdW-DF2 relaxation of a slab in our DFT code (87 atoms): 33 s on 16 vCPUs (AMD EPYC).", "rev-vdW-DF2 single point on a slab in our DFT code, with a search for lower electronic states, 3 runs (87 to 91 atoms): 16 to 184 s each on 16 vCPUs (AMD EPYC).", "r²SCAN+rVV10 single point on a slab in our DFT code, with a search for lower electronic states, 2 runs (87 to 91 atoms): 89 to 375 s each on 16 vCPUs (AMD EPYC, Intel Xeon).", "optB88-vdW single point on a slab in our DFT code, with a search for lower electronic states, 2 runs (87 to 91 atoms): 48 to 67 s each on 16 vCPUs (AMD EPYC, Intel Xeon).", "RPBE single point on a slab in our DFT code, with a search for lower electronic states, 2 runs (87 to 91 atoms): 24 to 40 s each on 16 vCPUs (AMD EPYC).", "searches for saddles and their ends with a learned potential, and not DFT (91 atoms): 17 s on one shared H100.", "rev-vdW-DF2 force constants of an adsorbate by finite differences in our DFT code (91 atoms): 459 s on 16 vCPUs (AMD EPYC)."]}